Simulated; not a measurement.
{"formula": "Ti2FeCo", "space_group": "P4/mmm", "property": "magnetocrystalline anisotropy and orbital moments", "method": {"name": "r²SCAN with spin–orbit coupling, in the projected form, by second variation, summed by tetrahedra", "program": "dft", "known_error": "On 20 ferromagnetic metals in our tests, given their measured structures and orders, it had the measured easy direction for 16 and the anisotropy constant within a factor of two for 10, but another order can reverse its sign. r²SCAN has no unique form for spins that can tilt. On 60 random magnets with small cells, in the DFT code but with smearing, older PAW data and coarser k-meshes, the spin–orbit part in its multicollinear form, which we trust less, differed from the projected form's by a median of 21%, and had the other sign for 6. In the projected form, second variation came within 10% of self-consistent runs for 56 of the 58 of those that had both."}, "notes": ["The anisotropy is for 0 K, and includes the dipolar energy. We haven't tested the orbital moments against measurements.", "The remaining notes are on the crystal's structure and ground state.", "r²SCAN puts the magnetic metals Cr, Fe and Co too low in energy beside many of their compounds, so one that has been made can seem unstable, most of all where that element is among its competing phases.", "r²SCAN can give a metal moments that are too large, or that the real one lacks, and can choose the wrong order."], "structure": {"cell": {"a": 2.981, "c": 5.969}, "sites": [["Ti", "2g", 0, 0, 0.2464], ["Fe", "1c", 0.5, 0.5, 0], ["Co", "1d", 0.5, 0.5, 0.5]], "relaxed_in": "r²SCAN", "starting_structure": "a calculated one from the Alexandria database"}, "values": {"anisotropy_constant_MJ_per_m3": -0.025, "anisotropy_energy_meV_per_magnetic_atom": -0.0042, "easy_plane_at_right_angles_to": "c", "direction_is_clear_of_the_k_point_error": true, "field_that_turns_it_out_of_the_plane_T": 0.29, "spin_magnetisation_T": 0.22, "orbital_moments_μB": {"spins along c": {"Ti": -0.015, "Fe": 0.024, "Co": 0.044}, "spins along a": {"Ti": -0.015, "Fe": 0.024, "Co": 0.045}}}, "ground_state": {"method": "r²SCAN", "program": "dft", "energy_above_hull_meV_per_atom": 1, "magnetic_order": "ferrimagnetic"}, "notes_on_the_results": {"notes": ["Spin–orbit coupling is added to the collinear state by second variation. In r²SCAN the spin moments within atomic spheres are Ti −0.56, Fe 1.49, Co 1.35 μB. The magnetic atoms are taken to be those of Fe and Co.", "The spins lie in the plane at right angles to c. Along c they cost 0.0042 meV per magnetic atom more, so K = −0.0255 MJ/m³, to within about 0.0058 from the k-points and how they are summed.", "In meV per magnetic atom, the energy along a less that along c is made of −0.0048 from spin–orbit coupling in second variation with smearing, +0.0008 from removing the smearing and −0.0002 from the dipolar fields between the atoms (without a sample's shape). Half the change in each element's spin–orbit energy is Ti −0.0020, Fe −0.0055, Co +0.0027. That splits what two elements cause together equally between them, and would add up to the first part if second order were exact.", "Orbital moments are means over a site's atoms, projected on orthogonalised (Löwdin) atomic orbitals, in second variation, and positive where parallel to the atom's spin.", "As a magnet it has no easy axis, and so no magnetic hardness.", "The dipolar part is summed over the spin density of the run without spin–orbit coupling. It leaves out each atom's field on itself, taking an atom to be all the points that lie nearest to it.", "In its projected form, r²SCAN sees the spin density only along the direction that is being tested, so a tilt of the spins away from that direction has no exchange field.", "The finest k-mesh has 9,464 points. The directions' energies are summed on it by tetrahedra, which have no smearing but converge more slowly with the k-mesh. The density, the spin and orbital moments and the elements' shares have a Gaussian smearing of 0.1 eV. The PAW data and the cutoff, of 561 eV, are the defaults of the DFT code."]}, "run_times": {"this_property": ["r²SCAN single point (4 atoms, 1,183 k-points, spin-polarised): 12 s on 4 vCPUs (Intel Xeon).", "NumPy and SciPy, dipolar sum over the spin density: 1 s on 4 vCPUs (Intel Xeon).", "r²SCAN single point with force-theorem magnetic anisotropy, continued from the converged state (4 atoms, 1,183 k-points, 9,464-point k-mesh for the non-self-consistent bands, spin-polarised): 94 s on 4 vCPUs (Intel Xeon).", "Together these used 7.1 vCPU-minutes."]}}